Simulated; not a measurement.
{"formula": "TiNiAl", "space_group": "Amm2", "property": "Bader charges", "method": {"name": "r²SCAN, with Bader's analysis of the density", "program": "our DFT code", "known_error": "In our tests on over 100 crystals, our DFT code's and VASP's mean charges of an element differed by 0.01 e in the median, and by about 0.3 e at most, in perchlorates, where our DFT code's match a calculation with all the electrons."}, "notes": ["Sites are numbered by element in the order of the structure's list, and are given only where an element's atoms differ by 0.05 e or more.", "A Bader charge is not an oxidation state: in a salt it's usually smaller, and in an alloy it also counts how the atoms share the space.", "Our own script averages the atoms' charges, and gives any maximum of the density on a bond between two like atoms of a non-metal or metalloid to those atoms.", "Electrons between the atoms, as in an electride, count as an atom's unless the density has a maximum there.", "The remaining notes are on the crystal's structure and ground state.", "r²SCAN can give a metal moments that are too large, or that the real one lacks, and can choose the wrong order."], "caution": "The crystal's structure or ground state is in some doubt; see the notes after the results.", "values": {"mean_charges_e": {"Ti": 1.18, "Ni": -1.95, "Al": 0.77}, "charges_of_unlike_sites_e": {"Ni1": -1.27, "Ni2": -3.68, "Ni3": -1.43, "Al1": 1.1, "Al2": 0.43}, "mean_basin_volumes_Å3": {"Ti": 11.6, "Ni": 19.0, "Al": 11.0}}, "structure": {"cell": {"a": 7.911, "b": 4.99, "c": 8.411}, "sites": [["Ti", "4c", 0.1723, 0, 0], ["Ti", "4c", 0.2931, 0, 0.3297], ["Ni", "2a", 0, 0, 0.4948], ["Ni", "2b", 0.5, 0, 0.8248], ["Ni", "4d", 0, 0.2395, 0.2511], ["Al", "4c", 0.2375, 0, 0.6728], ["Al", "4e", 0.5, 0.2438, 0.0689]], "relaxed_in": "r²SCAN", "starting_structure": "a calculated one from the Materials Project"}, "ground_state": {"method": "r²SCAN", "program": "our DFT code", "energy_above_hull_meV_per_atom": 52, "magnetic_order": "ferromagnetic", "kind_of_order_is_decided_in_this_method": false}, "notes_on_the_results": {"notes": ["The remaining notes are on the crystal's structure and ground state.", "The crystal lies 52 meV per atom above another structure of this formula, one built by analogy with a form of TiNiGa, in space group P-62m.", "The magnetic order is undecided, since the lowest states are too close to rank with confidence."]}, "run_times": {"this_property": ["Our DFT code, r²SCAN single point with Bader charges (12 atoms, 600 k-points, spin-polarised): 1.9 min on 16 vCPUs (Intel Xeon)."]}}